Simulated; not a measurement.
{"formula": "PbGeF6", "space_group": "R-3", "property": "band gap", "method": {"name": "HSE06, without phonons or spin–orbit coupling, but for the values that name the coupling", "program": "dft", "known_error": "In our tests on ten halides of Tl or Pb, HSE06 without spin–orbit coupling missed the measured gap by 0.3 eV on average, either way."}, "notes": ["HSE06's band edges were sought on its k-mesh, at points where the ground state's bands lie at or near their edges, and where its own levels pointed to a narrower gap. So a place that symmetry doesn't fix is usually taken from those bands, and is only rough.", "The change that spin–orbit coupling makes to the gap is from HSE06 made self-consistent with it.", "In our tests on five halides of Tl or Pb, HSE06's gap with the coupling was 0.4 to 1.0 eV narrower than the measured one.", "Coordinates of k are in the reciprocal axes of the conventional cell."], "caution": "The crystal's structure or ground state is in some doubt; see the notes after the results.", "values": {"band_gap_eV": 6.84, "gap_type": "indirect", "valence_top_at": "near k = (0, 0.38, 1.29)", "conduction_bottom_at": "zone-boundary point k = (0, 0, 1.5)", "least_direct_gap_eV": 6.94, "least_direct_gap_at": "zone-boundary point k = (0, 0, 1.5)", "band_gap_with_spin_orbit_eV": 6.4, "least_direct_gap_with_spin_orbit_eV": 6.51}, "structure": {"cell": {"a": 5.273, "c": 14.742}, "sites": [["Pb", "3a", 0, 0, 0], ["Ge", "3b", 0, 0, 0.5], ["F", "18f", -0.0345, 0.2597, 0.571]], "relaxed_in": "r²SCAN", "starting_structure": "a calculated one, made by putting other elements into a structure from the Materials Project or the Crystallography Open Database and relaxing it with the learned potential PET-OMat"}, "ground_state": {"method": "r²SCAN", "program": "dft", "energy_above_hull_meV_per_atom": 20, "band_gap_eV": 5.85, "band_gap_with_spin_orbit_eV": 5.42, "magnetic_order": "none"}, "notes_on_the_results": {"notes": ["The remaining notes are on the crystal's structure and ground state.", "The crystal lies 20 meV per atom above another structure of this formula, one built by analogy with a form of BaSnF₆, in space group R-3 too but with its atoms arranged differently."]}, "run_times": {"this_property": ["HSE06 single point with band energies, 2 runs (8 atoms, 50 k-points): 9 s (bands at 1 k-point) and 19 s (bands at 3 k-points) on 16 vCPUs (AMD EPYC).", "HSE06+SOC single point with band energies (8 atoms, 50 k-points, bands at 1 k-point): 97 s on 16 vCPUs (Intel Xeon).", "Together these used 33 vCPU-minutes."]}}